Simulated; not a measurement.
{"formula": "Ga2Te5", "space_group": "I4/m", "property": "point defect", "of": {"defect": "F on Te's site", "site": ["Te", "8h", 0.1855, 0.3303, 0]}, "method": {"name": "DD-RSH-CAM supercell at one k-point, with the atoms held where r²SCAN+rVV10 left them after a search in PBEsol, and corrected for its size", "program": "VASP 6.6.1, with our DFT code for the band gap and the permittivities, and pydefect 0.10.1 for the correction", "known_error": "Seventeen donors' levels were 0.19 eV from measured ones on average, but the six deeper than 0.1 eV were 0.4 off and the worst 1.7."}, "notes": ["Only the nearest neighbours are listed, so longer bonds may be left out.", "The remaining notes are on the crystal's structure and ground state.", "Without spin–orbit coupling, a narrow gap in r²SCAN+rVV10 of a compound of Sb, Te, Hg or Tl can be too wide as well as too narrow."], "caution": "Some of these results are doubtful; see the notes after them.", "structure": {"cell": {"a": 8.004, "c": 6.862}, "sites": [["Ga", "4d", 0, 0.5, 0.25], ["Te", "2a", 0, 0, 0], ["Te", "8h", 0.1855, 0.3303, 0]], "relaxed_in": "r²SCAN+rVV10", "starting_structure": "a calculated one from the Materials Project"}, "values": {"host_band_gap_eV": 1.55, "stable_charges": [1, -1], "further_charges_may_be_stable": true, "transition_levels": [{"charges": "+1/-1", "above_valence_band_eV": 1.12, "below_conduction_band_eV": 0.43}]}, "ground_state": {"method": "r²SCAN+rVV10", "program": "our DFT code", "energy_above_hull_meV_per_atom": 0, "magnetic_order": "none"}, "notes_on_the_results": {"notes": ["Charges from +1 to −1 were calculated, in a supercell of 56 atoms whose images lie 13.2 Å apart. There, at one mean-value k-point, away from Γ, VASP relaxed ten defect structures with PBEsol, and then, with r²SCAN+rVV10, the best at each charge that the defect held. A relaxation stops, often at its first step in the second functional, once it is predicted to gain under 4 meV more in the first or 8 meV in the second, and that gain is counted. One that runs out of steps may have up to 50 meV left. The size correction (after Kumagai and Oba) uses a static permittivity of 13 to 27 by axis. Of two sites it is on the one that is lowest at a charge of +1, by 1.62 eV in PBEsol. Its other charges were started only there, and on another site its levels may differ.", "VASP then ran DD-RSH-CAM on three of the defect's structures and on the perfect cell, with the atoms held. Those are the states that were stable in r²SCAN or might become so, and the hybrid hasn't tested any other charge. The valence-band top is the perfect cell's highest level, moved by r²SCAN's step from its k-point to the true top, and the gap of 1.5 eV is DD-RSH-CAM's by our DFT code. These values leave out spin–orbit coupling, which narrows the ground state's gap by 0.05 eV. DD-RSH-CAM's share of exact exchange falls from 100% at short range to 8% at long range, which is the inverse of the crystal's electronic permittivity, and is half way between at 0.4 Å.", "As the Fermi level rises through the gap, the defect's charge goes from +1 to −1. (+1/−1) lies 1.12 eV above the valence-band top and 0.43 eV below the conduction-band bottom. It takes more than one electron at once, but there the charge 0 lies 0.07 eV higher, so near that a negative U isn't shown.", "Counting from the valence-band top, the study from r²SCAN+rVV10's energies, in HSE06's gap of 1.5 eV, has (+1/−1) at 1.01 eV. That puts (+1/−1) 0.50 eV below HSE06's conduction-band bottom.", "At a charge of +1, it has 2 Ga at 2.01 Å, where Te had 2 Ga at 2.64 Å and 1 Te at 3.03 Å, and lies 1.1 Å off the site. At a charge of −1, it has 2 Ga at 1.85 to 2.56 Å, where Te had 2 Ga at 2.64 Å and 1 Te at 3.03 Å, and lies 1.0 Å off the site, and one Ga atom has moved 0.8 Å towards the defect's site.", "The remaining notes are on the crystal's structure and ground state.", "Only estimates put some other structures of this formula higher, so one may still be lower. They rest on stored DFT results in our DFT code's r²SCAN, shifted by a fit to the scale of our DFT code's r²SCAN+rVV10. Only the shift depends on structures that a learned potential relaxed."]}, "run_times": {"this_property": ["Our DFT code, r²SCAN DFPT permittivity and Born charges with their ground state (7 atoms, 96 k-points, 7×7×7 k-mesh for the density and further k-points of its own for the field's response): 41 s on 16 vCPUs (AMD EPYC).", "Our DFT code, RPA@r²SCAN dielectric matrix at one q-point with its ground state (7 atoms, 3 k-points, 917 empty bands, 150 eV screening cutoff): 13 s on 16 vCPUs (AMD EPYC).", "Our DFT code, DD-RSH-CAM single point (7 atoms, 4×4×4 k-mesh): 33 s on 16 vCPUs (AMD EPYC).", "Our DFT code, DD-RSH-CAM's screened stand-in single point with band energies (7 atoms, 4×4×4 k-mesh, bands at 4 k-points): 80 s on 16 vCPUs (AMD EPYC).", "Our DFT code, r²SCAN single point, 2 runs (7 atoms): 4 s (45 k-points) and 6 s (192 k-points) on 4 vCPUs (AMD EPYC).", "Our DFT code, r²SCAN single point with band energies, 3 runs (7 atoms): from 6 s (45 k-points, bands at 30 k-points) to 7 s (108 k-points, bands at 4 k-points) on 4 vCPUs (AMD EPYC), summing to 20 s.", "Our DFT code, HSE06 single point with band energies (7 atoms, 4×4×4 k-mesh, bands at 3 k-points): 37 s on 16 vCPUs (AMD EPYC).", "Our DFT code, r²SCAN DFPT Γ-point phonons, permittivity and Born charges with their ground state (7 atoms, 96 k-points, 7×7×7 k-mesh for the density and further k-points of its own for the field's response): 48 s on 16 vCPUs (AMD EPYC).", "pydefect, finite-size charge corrections, 14 runs: 2 to 4 s each on 4 vCPUs, summing to 30 s.", "Its runs, timed or not, include those on the perfect crystal, and the semilocal search for the defect's structures."]}}